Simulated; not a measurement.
{"formula": "Ti2TaRu", "space_group": "P4/mmm", "property": "optical response and colour of a metal", "method": {"name": "r²SCAN", "program": "dft", "known_error": "In our tests on 21 metals, its reflectance near 633 nm missed the measured one by 4 percentage points in the median, but by 19 to 28 in copper, TiN and AuAl₂, and in an earlier test by 38 in VN."}, "notes": ["The spectrum is that of independent particles, without local fields or spin–orbit coupling. The free electrons' damping isn't calculated, but taken as 0.1 eV. The transitions between bands are smeared by 0.1 eV, and their lifetimes, which would smooth peaks and dips, are left out.", "A reflectance is a flat surface's at normal incidence, and the colour is that of its mirror reflection in daylight. They and ε are means over polarisations. The film is free-standing and has that mean ε, and the sunlight is AM1.5G. The sphere is far smaller than the wavelength, and a value for a range is a mean over photon energy. The dip is the lowest clear local minimum from 390 to 750 nm, and its place is only rough.", "The lowest plasmon is taken as the first energy at which ε₁ rises through zero with an ε₂ under 2, or under 5 if that zero is sharp. The strongest peak of energy loss can lie far higher. Over 8 eV ε₁ often grazes zero, so the plasmon can be many eV wide, and another zero could have counted. Its energy hasn't been tested against measurement."], "values": {"unscreened_plasma_energy_of_free_electrons_eV": 5.08, "least_unscreened_plasma_energy_over_polarisations_eV": 3.51, "polarisation_of_plasmon_and_onset": "across c", "lowest_plasmon_eV": 11.93, "interband_onset_eV": null, "reflectance_percent": {"450 nm": 59, "550 nm": 53, "633 nm": 55, "650 nm": 55}, "permittivity_at_633_nm": {"ε1": 6.0, "ε2": 24}, "dip_in_reflectance": {"wavelength_nm": 570, "reflectance_percent": 53}, "interband_ε2": {"0.5 eV": 64, "0.75 eV": 34, "1 eV": 26, "1.25 eV": 30, "1.5 eV": 29, "2 eV": 24, "3 eV": 21, "5 eV": 13}, "colour_CIELAB": {"L*": 79, "a*": 1, "b*": -4, "C*": 4}, "sunlight_absorbed_by_an_opaque_piece_percent": 40, "daylight_through_a_10_nm_film_percent": 17, "width_of_hyperbolic_range_eV": 0.0, "absorption_of_a_small_sphere_in_water_um2_per_um3": {"400 to 700 nm": 9.8, "700 to 1350 nm": 4.5}, "mean_interband_ε2_from_800_to_2500_nm": 33}, "structure": {"cell": {"a": 3.068, "c": 6.77}, "sites": [["Ti", "2g", 0, 0, 0.2762], ["Ta", "1c", 0.5, 0.5, 0], ["Ru", "1d", 0.5, 0.5, 0.5]], "relaxed_in": "r²SCAN", "starting_structure": "a calculated one from the Alexandria database"}, "ground_state": {"method": "r²SCAN", "program": "dft", "energy_above_hull_meV_per_atom": 41, "magnetic_order": "none"}, "notes_on_the_results": {"notes": ["The free electrons' plasma energy is 5.08 eV (5.7 across c and 3.5 along c). The plasmon is given for light polarised across c, where the crystal conducts best. That polarisation's ε₁ first rises through zero at 1.13 eV, but with an ε₂ of 32 that is too damped to count as a plasmon. The lowest zero that is sharp, or has little loss, is the plasmon at 11.93 eV.", "Up to 8 eV, the mean ε₂ of the transitions between bands has a local peak of 29 at 2.5 eV. For light polarised across c, the ε₂ of the transitions between bands is already over 1 at 0.3 eV, the lowest energy that is looked at, so no onset is given. A clear window, in which it stays under 1 just above the plasmon, is looked for only where the plasmon lies under 5 eV.", "The absorption of a small sphere of it in water has no strong, clear peak between 0.5 and 5 eV, but rises to 36 μm² per μm³ by 5 eV. The sphere's plasmon needs ε₁ near −3.5 and a small ε₂.", "From 1.52 eV to 1.88 eV, ε₁ is negative for one polarisation and positive for another, and that is the widest of several such stretches. But to count as hyperbolic it has to be larger in size than ε₂ in both, and no such range is 0.05 eV wide. Within that stretch it comes nearest at 1.64 eV, where ε is −2.2 + 30i across c and 13 + 23i along c."]}, "run_times": {"this_property": ["r²SCAN single point with independent-particle optics (4 atoms, 968 k-points, 484-point k-mesh for the optics, 68 bands, k·p interpolation between the k-points): 33 s on 4 vCPUs (AMD EPYC)."]}}